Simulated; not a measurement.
{"formula": "Ca2ZrSi4O12", "space_group": "P2_1/m", "property": "lattice thermal conductivity", "of": {"temperature_K": 300}, "method": {"name": "the phonons' Boltzmann equation with three-phonon, four-phonon and isotope scattering, and wave-like tunnelling between branches, on forces from r²SCAN", "program": "The DFT code, phono3py 4.13 and FourPhonon 1.3, with our own scripts for the force constants", "known_error": "In our test of r²SCAN near 300 K on 7 crystals with such strongly damped phonons, it was typically a factor of 1.4 from the measured value, and mostly too low."}, "notes": ["The crystal is taken as perfectly ordered, and any mixing of its elements on one kind of site, as in a solid solution, would usually lower the conductivity, and greatly if their masses differ widely.", "The conductivity is a mean over directions, for the perfect lattice as it is at 0 K, whether or not that survives to this temperature.", "The force constants were fitted to the forces in 70 randomly displaced supercells, with Born charges found by perturbation theory with r²SCAN.", "The strongest bonds set the cubic forces' share, which says little of a loosely held atom.", "The carriers' medians are weighted by the heat that each mode carries, and that of the free path needn't be the product of the other two. These medians follow whichever modes still carry the heat, so more scattering can raise them.", "Branches are counted from the lowest at each wavevector.", "The phonons' mesh has 135 wavevectors, and a listed mode's share of the heat is that of all its equivalent wavevectors together. The modes nearest Γ also stand for the longer waves that the mesh misses, so their shares, and those of the lowest frequencies, depend on the mesh. The four-phonon rates are sampled at random, so the lifetime and share of a mode that is scattered mostly that way can be far off.", "Tunnelling between branches is in the conductivity, and is left out of the shares of the heat and of the medians.", "An element's sites are numbered in the order in which the structure lists them.", "Wavevectors q are in the reciprocal axes of the conventional cell.", "The remaining notes are on the crystal's structure and ground state.", "The gap in r²SCAN is typically 20 to 30% too narrow, by our tests."], "caution": "Some of these results are doubtful; see the notes after them.", "structure": {"cell": {"a": 5.329, "b": 13.697, "c": 7.416, "beta": 109.05}, "sites": [["Ca", "2a", 0, 0, 0], ["Ca", "2e", 0.1673, 0.25, 0.3132], ["Zr", "2c", 0, 0, 0.5], ["Si", "4f", 0.4315, 0.6401, 0.8846], ["Si", "4f", 0.4338, 0.6381, 0.3199], ["O", "2e", 0.6301, 0.25, 0.6309], ["O", "2e", 0.6943, 0.25, 0.1917], ["O", "4f", 0.209, 0.5667, 0.3437], ["O", "4f", 0.2147, 0.5636, 0.7586], ["O", "4f", 0.2655, 0.1193, 0.5448], ["O", "4f", 0.2744, 0.1327, 0.1201], ["O", "4f", 0.402, 0.6266, 0.0952]], "relaxed_in": "r²SCAN", "starting_structure": "a calculated one from the Materials Project"}, "values": {"conductivity_W_per_m_K": 1.9, "conductivity_by_axis_W_per_m_K": {"a": 1.9, "b": 2.0, "c": 1.9}, "principal_conductivities_W_per_m_K": [1.8, 1.9, 2.0], "isotopically_pure_conductivity_W_per_m_K": 1.9, "conductivity_in_100_nm_grains_W_per_m_K": 1.7, "conductivity_by_axis_within_one_100_nm_grain_W_per_m_K": {"a": 1.7, "b": 1.7, "c": 1.8}, "frequency_below_which_heat_is_carried_in_100_nm_grains_cm-1": {"50%": 77, "90%": 433}, "percent_of_heat_by_the_lowest_three_branches_in_100_nm_grains": 47, "lattice_thermal_diffusivity_mm2_per_s": 0.93, "isochoric_heat_capacity_MJ_per_m3_K": 2.07, "heat_carriers": {"median_free_path_nm": 8.5, "median_speed_km_per_s": 2.9, "median_lifetime_ps": 2.9, "percent_of_heat_capacity_that_carries_half_the_heat": 0.77}, "frequency_below_which_heat_is_carried_cm-1": {"50%": 62, "90%": 394}, "percent_of_heat_by_frequency_cm-1": {"0 to 50": 37, "50 to 100": 26, "100 to 150": 9, "150 to 200": 6, "200 to 250": 5, "250 to 300": 3, "300 to 350": 3, "350 to 400": 1, "400 to 450": 2, "450 to 500": 3, "over 500": 5}, "percent_of_heat_by_branch": {"1": 21, "2": 25, "3": 8, "4": 6, "5": 2, "6": 1, "7 to 114": 36}, "modes_that_carry_the_most_heat": [{"branch": 2, "at": "q = (0, 1/3, 0)", "equivalent_wavevectors": 2, "frequency_cm-1": 35, "speed_km_per_s": 4.2, "lifetime_ps": 13, "percent_of_heat": 4.5}, {"branch": 1, "at": "q = (1/9, 0, 0)", "equivalent_wavevectors": 2, "frequency_cm-1": 25, "speed_km_per_s": 3.4, "lifetime_ps": 22, "percent_of_heat": 4.0}, {"branch": 1, "at": "q = (1/9, 1/3, 0)", "equivalent_wavevectors": 4, "frequency_cm-1": 38, "speed_km_per_s": 3.3, "lifetime_ps": 12, "percent_of_heat": 4.0}, {"branch": 2, "at": "q = (1/9, 0, 0)", "equivalent_wavevectors": 2, "frequency_cm-1": 30, "speed_km_per_s": 4.0, "lifetime_ps": 16, "percent_of_heat": 4.0}, {"branch": 2, "at": "q = (1/9, 1/3, 0)", "equivalent_wavevectors": 4, "frequency_cm-1": 42, "speed_km_per_s": 3.7, "lifetime_ps": 8.9, "percent_of_heat": 3.7}, {"branch": 2, "at": "q = (0, 0, 1/5)", "equivalent_wavevectors": 2, "frequency_cm-1": 42, "speed_km_per_s": 4.1, "lifetime_ps": 9.9, "percent_of_heat": 3.4}, {"branch": 4, "at": "q = (0, 1/3, 0)", "equivalent_wavevectors": 2, "frequency_cm-1": 62, "speed_km_per_s": 4.7, "lifetime_ps": 7.6, "percent_of_heat": 3.4}, {"branch": 1, "at": "q = (0, 1/3, 0)", "equivalent_wavevectors": 2, "frequency_cm-1": 30, "speed_km_per_s": 3.6, "lifetime_ps": 12, "percent_of_heat": 3.2}], "heat_capacity_weighted_anharmonic_linewidth_percent_of_frequency": 4.6, "cubic_forces_at_classical_thermal_displacements_percent_of_harmonic": 13, "four_phonon_percent_of_heat_carrying_phonons_scattering": 16, "tunnelling_percent_of_conductivity": 38}, "ground_state": {"method": "r²SCAN", "program": "dft", "energy_above_hull_meV_per_atom": 12, "magnetic_order": "none"}, "notes_on_the_results": {"notes": ["The direction of the lowest principal value lies 31° from the normal to a and b.", "The conductivity would be 17% higher without four-phonon scattering, and unchanged in the relaxation-time approximation.", "Our own correction for the longest sound waves, which phono3py's mesh samples poorly, gives 11% of the conductivity.", "The grains' walls are taken to scatter every phonon. The conductivity in grains includes 0.72 W/(m K) of tunnelling, which was calculated again with the walls' scattering added to the modes' widths. The values by axis within one grain include tunnelling.", "Tunnelling isn't calculated again for the mean values without four-phonon scattering and with one isotope of each element, but is held at 0.72 W/(m K).", "By the fitted force constants, the lowest optical mode at Γ is 65 cm⁻¹, with 46% of its kinetic energy on O (16% on O4), 20% on Zr, 18% on Si and 16% on Ca; and the lowest mode of the waves that double the cell, at q = (0, 1/2, 0), is 45 cm⁻¹, moving the atoms mostly along a, with 45% of its kinetic energy on O, 21% on Si (11% on Si2 and 10% on Si1), 19% on Zr and 15% on Ca. A mode can be low because its atoms are heavy, so these shares needn't show which atom is held most loosely.", "At 300 K its phonons are strongly damped. Heat then also shifts their frequencies, which is left out, and can change the value by a third or more.", "A separate calculation of its harmonic spectrum, by frozen waves, found no imaginary mode at its own wavevectors."]}, "run_times": {"this_property": ["Drawing of randomly displaced supercells: 5 s on 4 vCPUs (Intel Xeon).", "r²SCAN single point, 74 runs: from 10 s (114 atoms, 2 k-points) to 66 s (190 atoms, 6 k-points) on 16 vCPUs, summing to 27 min.", "r²SCAN DFPT permittivity and Born charges with their ground state (38 atoms, 20 k-points, further k-points of its own for the field's response): 41 s on 16 vCPUs (Intel Xeon).", "phono3py and FourPhonon, phonon Boltzmann transport with three-phonon scattering and randomly sampled four-phonon processes, after a fit of force constants to given forces (38 atoms, 135 three-phonon q-points): 18 min on 16 vCPUs (Intel Xeon).", "Together these used 12 vCPU-hours."]}}